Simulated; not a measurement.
{"formula": "Sc4CuAg", "space_group": "F-43m", "property": "electric field gradients and quadrupole couplings", "method": {"name": "r²SCAN", "program": "dft", "known_error": "In our tests on 74 crystals, 83 quadrupole couplings of various elements lay typically 10% from the measured ones, and within 25% four times in five, though small ones can be far off."}, "notes": ["The gradients are for atoms at rest. Vzz is the tensor's principal value of largest size. A coupling is the size of eQVzz/h, for the isotope's tabulated quadrupole moment Q (Stone, IAEA, INDC(NDS)-0833, 2021). A site's number counts its element's sites in the structure's order."], "caution": "Some of these results are doubtful; see the notes after them.", "structure": {"cell": {"a": 12.537}, "sites": [["Sc", "16e", 0.111, 0.111, 0.111], ["Sc", "24f", 0.314, 0, 0], ["Sc", "24g", 0.5643, 0.25, 0.25], ["Cu", "16e", 0.8998, 0.8998, 0.8998], ["Ag", "16e", 0.3337, 0.3337, 0.3337]], "relaxed_in": "r²SCAN", "starting_structure": "a guess, made by putting other elements into another crystal's structure, and relaxing or resizing it with learned potentials"}, "values": {"sites": {"Sc1": {"Vzz_1e21_V_per_m2": -0.51, "asymmetry": 0.0, "isotope": "45Sc", "quadrupole_coupling_size_MHz": 2.72, "highest_NQR_line_MHz": 0.583}, "Sc2": {"Vzz_1e21_V_per_m2": -0.37, "asymmetry": 0.96, "isotope": "45Sc", "quadrupole_coupling_size_MHz": 1.96, "highest_NQR_line_MHz": 0.379}, "Sc3": {"Vzz_1e21_V_per_m2": -2.59, "asymmetry": 0.07, "isotope": "45Sc", "quadrupole_coupling_size_MHz": 13.8, "highest_NQR_line_MHz": 2.95}, "Cu": {"Vzz_1e21_V_per_m2": 7.57, "asymmetry": 0.0, "Vzz_axis": "along ⟨111⟩", "isotope": "63Cu", "quadrupole_coupling_size_MHz": 40.3, "highest_NQR_line_MHz": 20.1}, "Ag": {"Vzz_1e21_V_per_m2": 0.43, "asymmetry": 0.0}}}, "ground_state": {"method": "r²SCAN", "program": "dft", "energy_above_hull_meV_per_atom": 0, "magnetic_order": "none"}, "notes_on_the_results": {"notes": ["Among the atoms of Cu, Vzz lies along 4 different directions.", "By Löwdin's projections, Cu's d orbitals hold 9.64 electrons, and dxy + dx²−y² − (dxz + dyz)/2 − dz² is −0.01, with z along the axis of Vzz. These counts move charge from anions to cations, so they compare only between sites with like neighbours, and to about 0.03 electron. A positive imbalance makes Vzz more positive, but uneven p orbitals, which aren't counted, often outweigh it.", "At Sc1, Sc2, Sc3 and Ag, a coarser mesh of k-points may change the gradient by up to a quarter, or by 0.04 × 10²¹ V/m² where it is small.", "Where the asymmetry is near 1, Vzz's sign and axis say little."]}, "run_times": {"this_property": ["r²SCAN single point with electric field gradients, 2 runs (24 atoms): 20 s (6×6×6 k-mesh) and 37 s (7×7×7 k-mesh) on 16 vCPUs (Intel Xeon).", "r²SCAN single point (24 atoms, 6×6×6 k-mesh): 25 s on 16 vCPUs (Intel Xeon).", "Together these used 22 vCPU-minutes."]}}